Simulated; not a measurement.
{"formula": "AlTi4N3", "space_group": "P6_3/mmc", "property": "the optical frequencies, with the atoms that move in each", "method": {"name": "lattice dynamics at Γ, starting from the crystal as relaxed in RPBE", "program": "our DFT code", "run_in": "RPBE", "as_run": ["Our DFT code calculated the vibrations at Γ by perturbation theory in RPBE, for the relaxed crystal."], "in_general": "The harmonic frequencies at the zone centre of the primitive cell are calculated in the ground state's own method and magnetic order, for a metal or an insulator. They leave out the longitudinal shift, anharmonicity and the rest of the zone, so they can't show that a crystal is stable. Against 15 or more crystals' measurements, r²SCAN's and HSE06's highest frequency was typically 2 or 3% off, more if soft. Our DFT code gives the force constants, or VASP the forces on displaced atoms, from which our own scripts take them. The scripts impose the crystal's symmetry and the acoustic sum rule, and find the modes."}, "notes": ["Our DFT code calculated the vibrations at Γ by perturbation theory in RPBE, for the relaxed crystal."], "structure": {"cell": {"a": 3.012, "c": 23.63}, "sites": [["Al", "2c", "1/3", "2/3", 0.25], ["Ti", "4e", 0, 0, 0.1541], ["Ti", "4f", "1/3", "2/3", 0.0539], ["N", "2a", 0, 0, 0], ["N", "4f", "1/3", "2/3", 0.6054]], "relaxed_in": "RPBE", "starting_structure": "a measured one from the Crystallography Open Database"}, "values": {"lowest_optical_vibration_at_Γ_in_cm⁻¹": 66, "highest_vibration_at_Γ_without_the_longitudinal_shift_in_cm⁻¹": 579}, "notes_on_the_results": {"notes": ["Optical vibrations at Γ in cm⁻¹, each with the element that has the largest share of its kinetic energy: 66 (×2, 81% Ti), 92 (×2, 63% Ti), 101 (81% Ti), 134 (×2, 88% Ti), 149 (66% Ti), 153 (×2, 62% Al), 175 (×2, 62% Al), 199 (×2, 97% Ti), 205 (×2, 71% Ti), 215 (89% Ti), 218 (×2, 100% Ti), 219 (×2, 90% Ti), 267 (50% Al), 320 (61% Al), 331 (96% Ti), 362 (59% Ti), 384 (100% Ti), 391 (87% Ti), 467 (×2, 89% N), 467 (×2, 89% N), 529 (82% N), 530 (82% N), 543 (88% N), 546 (88% N), 550 (×2, 89% N), 551 (×2, 89% N), 560 (×2, 88% N), 562 (×2, 88% N), 571 (96% N), 579 (95% N).", "Each element's frequency in cm⁻¹, if one of its atoms moved in every primitive cell, all in step, with the other atoms held, as a root mean square over sites and directions: Al 216, Ti 257 and N 506. That leaves out the forces between an atom and its own copies, the nearest 3.0 Å away, so an atom that moved alone could be far faster. The root mean square of all the frequencies at Γ, with the three acoustic ones as zero, is 367 cm⁻¹."]}, "run_times": {"this_calculation": ["Our DFT code, RPBE DFPT Γ-point phonons with their ground state (16 atoms, 768 k-points): 5.9 min on 16 vCPUs (Intel Xeon)."]}}